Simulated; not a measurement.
{"formula": "CaAl2Si2O8", "space_group": "P-3c1", "property": "orbital make-up of the electronic states", "method": {"name": "r²SCAN, with Löwdin's projections of the states", "program": "our DFT code", "known_error": "In our tests on 61 crystals, our DFT code and VASP agreed within 0.05 eV on a centre and 1 point on a share nine times in ten, but another choice of orbitals often changes a share by 10 to 60% of itself, and typically moves a centre by 0.1 eV, or by 0.3 for an early metal's d and 0.7 for a metal's p."}, "notes": ["Our DFT code projects the states on free atoms' orbitals, made orthogonal by Löwdin's method, and our own script averages over energy, so counts and shares are approximate.", "A shell's centre is the mean energy of the middle 80% of its filled states, over all its element's atoms, and its marks are the means around their 10% and 90% points. Its count includes its share of the bonds, so a formally empty shell has one too.", "What a shell has below the lowest energy that is counted, as in the 2s bands of N, O and F, is left out, so its count can be short.", "Energies are from the valence-band top, and states are counted down to −12 eV. A shell may have gaps between its marks, so its centre is a mean and needn't be a level. Weight in a distant band can pull a mark far out, and the centre too.", "The shares of the highest filled and the lowest empty state are means over any states that are degenerate with them. Those within 0.3 eV can differ, since a flatter band nearby can outweigh that state.", "The empty d shell of Ca is projected on for the shares, and not for the counts.", "The d shell of Ca is wide enough to take in part of the neighbours' states, so its weight in the filled states can be too high.", "The remaining notes are on the crystal's structure and ground state.", "The gap in r²SCAN is typically 20 to 30% too narrow, by our tests."], "caution": "Some of these results are doubtful; see the notes after them.", "structure": {"cell": {"a": 5.111, "c": 14.725}, "sites": [["Ca", "2b", 0, 0, 0], ["Al", "4d", "1/3", "2/3", 0.1409], ["Si", "4d", "1/3", "2/3", 0.3641], ["O", "4d", "1/3", "2/3", 0.2565], ["O", "12g", 0.0135, 0.3908, 0.4034]], "relaxed_in": "r²SCAN", "starting_structure": "a calculated one from the Materials Project"}, "values": {"filled_shells": {"Al 3p": {"electrons_per_atom": 0.7, "centre_eV": -3.62, "lower_mark_eV": -5.7, "upper_mark_eV": -1.3}, "Si 3p": {"electrons_per_atom": 0.9, "centre_eV": -4.12, "lower_mark_eV": -5.4, "upper_mark_eV": -2.0}, "O 2p": {"electrons_per_atom": 5.2, "centre_eV": -2.53, "lower_mark_eV": -5.5, "upper_mark_eV": -0.5}}, "shares_within_0.3_eV_of_the_valence_band_top_percent": {"O 2p": 97, "Al 3p": 1, "Si 3p": 1, "the rest": 1}, "shares_within_0.3_eV_of_the_conduction_band_bottom_percent": {"Al 3p": 3, "O 2p": 2, "Si 3p": 1, "Ca 3d": 1, "the rest": 94}, "shares_of_the_highest_filled_state_percent": {"O 2p": 99, "the rest": 1}, "shares_of_the_lowest_empty_state_percent": {"Al 3p": 1, "the rest": 98}}, "ground_state": {"method": "r²SCAN", "program": "our DFT code", "energy_above_hull_meV_per_atom": 1, "magnetic_order": "none"}, "notes_on_the_results": {"notes": ["The rest of the states lies in shells that aren't named, such as most elements' outer s, or in no orbital, as between the atoms. At the conduction-band bottom it is so large that the named shells are a poor description. Most metals' empty p shells aren't projected on, so their neighbours' counts and shares take in part of that weight."]}, "run_times": {"this_property": ["Our DFT code, r²SCAN single point with density of states, 2 runs (26 atoms, 108 k-points, 676-point k-mesh for the density of states): 19 to 23 s each on 16 vCPUs (AMD EPYC).", "Of these, the runs added for the analysis of the shells (methods run: r²SCAN) used 5.1 vCPU-minutes.", "Of these, the runs added for the analysis of the band edges (methods run: r²SCAN) used 6.1 vCPU-minutes.", "A calculation may also rest on runs that weren't added for it."]}}